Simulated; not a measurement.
{"film": "amorphous InGaZnO₄ (cooled at 270 K/ps)", "defect": "an oxygen vacancy", "method": "Plane-wave PAW DFT in VASP 6.6.1, with the potentials In_d, Ga_d_GW, Zn, O and H, at 450 eV, in a periodic amorphous cell of about 72 metal atoms, made self-consistent at the one k-point (¼, ¼, ¼). Each run begins with a rough one in PBEsol, which in a charged cell gives a BRMIX warning, as it starts from neutral atoms. Every run is a single point at a structure that r²SCAN relaxed in our DFT code, in a cell that a learned potential had quenched. A defect's structure is a minimum from a search about one site. It needn't be the lowest there, nor its charge the stable one. The cell has one defect for about 100 O, and a uniform background cancels any charge. Its O are matched to the perfect film's by the least movement, which also names any vacant site, and a distance from the defect is from the nearest of that site and its H. r²SCAN and LAK are meta-GGAs, and HSE06 is a screened hybrid. A shift is a core electron's binding energy, as XPS sees it, less its element's mean in the perfect cell. An initial-state shift has no hole, and is that of the depth of r²SCAN's 1s level, for the metals too. A shift with the hole comes from the cost in total energy of taking an electron from one atom's O 1s, In 3d, Ga 2p or Zn 2p shell and out of the cell, while the valence electrons relax, without spin, and the atoms and the other core electrons are held. That cost less the 1s level's depth is set against its mean over eight O, or two atoms of that metal, drawn at random from the perfect cell, and the difference is added to the initial-state shift. A defect's cell is aligned with the perfect one on the levels of the half of the atoms that lie furthest from the defect. The atoms described are any hydroxyl's O, the nearest metal to any H on metal and, where electrons are trapped, the nearby metal or pair of metals whose spheres gain most s electrons in r²SCAN. Beside an H, those must also match the metals that hold the electrons in our DFT code. If that leaves no O or no metal, the most changed one is added, which is that within 4 Å whose 1s level the defect moves most, up or down. In, Ga and Zn count as bonded to O within 2.65, 2.35 and 2.5 Å, and to H within 2.45, 2.2 and 2.25, and H to O within 1.3.", "film's_making": "The film is modelled by 8 cubic, periodic and stoichiometric cells of 168 atoms, with no surface and no hydrogen of their own. A learned potential cooled each from a melt, at 270 K/ps from 1,900 to 700 K, at no pressure. r²SCAN relaxed the cells to zero pressure, though a cube keeps a shear stress of about 1 GPa, and aged them: it put a vacancy (neutral, and +2) or a proton at each O, or a hydride beside each metal atom, relaxed, undid that and relaxed again, and kept any form that was over 0.04 eV lower with no O–O or metal–metal bond. A wider search can still find lower ones. A sputtered or ALD film isn't made so, and its structure may differ.", "known_errors": "An initial-state shift can have the wrong sign beside a defect: in our first 450 or so defects, r²SCAN's hole added 0.4 to 1.0 eV at a hydroxyl, and took 0.3 to 1.0 eV from a metal with trapped electrons, 0.2 ± 0.1 from a hydride's metal and 0.1 ± 0.2 from an O beside a vacancy. Beside a charged defect that was alone, with no free carriers, the shifts would be roughly 0.2 eV higher for each positive charge and lower for each negative one, which can be 100% of them, and that isn't added. The few drawn atoms leave the zero of the shifts with a hole unsure by about 0.04 eV, or 8% of a shift of 0.5 eV. In five defects' cells, a cutoff of 600 eV or four k-points moved r²SCAN's shifts by at most 0.01 eV, or 2% of their mean size. Between gases, such shifts were within about 5% of those of PySCF with all electrons, though each metal had only two or three gases. No larger cell was tried, and no second code has repeated a film.", "lab_check": "Against hydroxyls' measured O 1s shifts in eight crystalline hydroxides and oxyhydroxides, r²SCAN's were 14% (0.16 eV) off on average, mostly too small, which passes our bar of 25%. LAK's and HSE06's were 12% off. In amorphous InGaZnO₄, ZnGa₂O₄ and ZnAl₂O₄, seven separations of O 1s from a metal's line, less the same in that metal's own oxide, were 92% (0.23 eV) off in r²SCAN, which misses that bar, though the sources themselves scatter by 0.1 to 0.3 eV. The shifts of metal–metal bonds in GaSe and InSe had the right sign and were 33% too small, but are too few for a test. No shift at a vacancy or a hydride was checked.", "series": "XPS shifts: oxygen vacancies in amorphous InGaZnO₄ (cooled at 270 K/ps)", "cell": {"name": "cell 2, site 153, from a later search", "atoms_with_no_defect": "In24 Ga24 Zn24 O96", "side_Å": 13.05, "film's_density_g/cm³": 5.75}, "charge": "+2", "metals_about_the_vacant_site_in_the_perfect_film": "InGaZn", "atoms_within_4_Å_of_the_defect_or_described_below,_by_their_numbers_in_this_cell,_xyz_in_Å": "the vacant site: 0.00 0.00 0.00; Zn 55: 0.65 -1.59 -0.74; O 137: -1.26 -1.28 -0.72; In 0: -1.71 0.68 -1.20; O 108: 0.11 1.04 -2.28; Zn 65: -1.20 -1.77 1.36; O 111: 2.57 -1.25 -0.40; O 152: -0.78 -0.47 2.74; O 161: 0.43 -2.73 0.88; O 72: 2.31 -0.23 2.02; O 122: 0.19 1.95 2.44; Ga 37: 0.90 0.37 2.99; O 139: -3.17 0.74 0.48; O 123: -1.65 2.84 -0.51; Zn 52: 3.32 0.39 0.35; O 86: 1.25 -2.07 -2.54; Zn 48: 2.36 -2.22 1.40; Zn 67: 1.06 -0.22 -3.42; Ga 31: 0.44 2.88 -2.43; Zn 53: -2.73 -2.71 -0.75; O 91: 3.35 1.89 -0.89; O 138: -3.16 -2.12 1.20", "about_this_form": ["The film doesn't go back once this defect is undone, so its changes include a lasting rearrangement."], "atoms": [{"line": "O 1s of atom 137", "is": "the most changed O within 4 Å", "neighbours_(and_how_many_O_each_metal_has)": "Zn at 1.94 Å (4 O), Zn at 2.05 Å (4 O), In at 2.07 Å (5 O), Zn at 2.13 Å (4 O)", "from_the_defect_Å": 1.94, "in_the_perfect_film": "Zn at 1.99 Å (5 O), In at 2.15 Å (6 O), In at 2.18 Å (5 O), Zn at 2.50 Å (5 O)", "moved_from_there_Å": 1.33, "initial-state_shift_in_r²SCAN_eV": 0.35, "of_which_the_change_from_the_perfect_film_eV": 0.95, "shift_with_the_hole_eV": {"r²SCAN": 0.18, "LAK": 0.15, "HSE06": 0.18}}, {"line": "In 3d of atom 0", "is": "the most changed metal within 4 Å", "neighbours": "O at 2.03, 2.07, 2.15, 2.22 and 2.27 Å; nearest metal Ga at 3.01 Å", "from_the_defect_Å": 2.2, "in_the_perfect_film": "O at 2.08, 2.10, 2.15, 2.17, 2.24 and 2.53 Å; nearest metal Zn at 3.07 Å", "moved_from_there_Å": 0.24, "initial-state_shift_in_r²SCAN_eV": 0.12, "of_which_the_change_from_the_perfect_film_eV": 0.69, "shift_with_the_hole_eV": {"r²SCAN": 0.14, "LAK": 0.13, "HSE06": 0.14}}], "other_atoms_within_4_Å": {"columns": "the atom (and its neighbours), its distance from the defect in Å, its initial-state shift in r²SCAN, and the change in that from the perfect film, in eV", "rows": ["Zn 55 (4 O, was 5 O) 1.87 0.14 0.47", "O 108 (InGaZn) 2.51 0.24 0.60", "Zn 65 (4 O) 2.53 0.37 0.48", "O 111 (GaZn3) 2.89 -0.02 0.08", "O 152 (InGaZn2) 2.89 0.50 0.31", "O 161 (Zn4) 2.90 -0.10 0.18", "O 72 (InGaZn2) 3.08 0.41 0.10", "O 122 (InGa2) 3.13 -0.12 0.08", "Ga 37 (4 O) 3.14 0.34 0.67", "O 139 (InGa2) 3.29 0.36 0.37", "O 123 (In3Ga) 3.32 -0.05 0.25", "Zn 52 (4 O) 3.36 0.17 -0.24", "O 86 (Ga2Zn2) 3.51 0.42 0.04", "Zn 48 (5 O, was 4 O) 3.53 -0.21 -0.53", "Zn 67 (4 O) 3.59 0.30 0.28", "Ga 31 (4 O) 3.79 0.11 0.05", "Zn 53 (4 O, was 5 O) 3.92 0.35 0.57", "O 91 (InGaZn) 3.95 0.31 -0.21", "O 138 (InGaZn2) 3.99 0.26 0.37"]}, "initial-state_shifts_in_r²SCAN_of_the_cell's_95_O": {"mean_change_from_the_perfect_film_of_the_12_within_4_Å_eV": 0.26, "greatest_eV": {"here": 1.03, "at_the_same_sites_in_the_perfect_film": 0.89}, "number_over_+0.8_eV": {"here": 2, "at_the_same_sites_in_the_perfect_film": 3}}, "rough_addition_to_the_shifts_beside_the_defect_if_it_were_alone,_with_no_background_or_free_carriers,_as_a_point_charge_in_the_film's_calculated_static_permittivity_eV": 0.42, "mean_seconds_for_one_hole_on_16_vCPUs,_with_the_last_two_starting_from_r²SCAN's_orbitals": {"the start in PBEsol": 372, "r²SCAN": 640, "LAK": 557, "HSE06": 2470}, "run_times": ["r²SCAN ground state, with core levels and field gradients, in VASP, 2 runs (167 to 168 atoms): 635 to 799 s each on 16 vCPUs (AMD EPYC, Intel Xeon).", "single points with a core hole in r²SCAN, then LAK, then HSE06, in VASP, 2 runs (167 atoms): 3,931 to 4,151 s each on 16 vCPUs (AMD EPYC).", "LAK ground state, with core levels and field gradients, in VASP (167 atoms): 916 s on 16 vCPUs (AMD EPYC).", "HSE06 ground state, with core levels and field gradients, in VASP (167 atoms): 2,904 s on 16 vCPUs (Intel Xeon)."]}